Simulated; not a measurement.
{"formula": "RbAg2TaS4", "space_group": "Ama2", "property": "electric field gradients and quadrupole couplings", "method": {"name": "r²SCAN+rVV10", "program": "dft", "known_error": "In our tests on 74 crystals, 83 quadrupole couplings of various elements lay typically 10% from the measured ones, and within 25% four times in five, though small ones can be far off."}, "notes": ["The gradients are for atoms at rest. Vzz is the tensor's principal value of largest size. A coupling is the size of eQVzz/h, for the isotope's tabulated quadrupole moment Q (Stone, IAEA, INDC(NDS)-0833, 2021). A site's number counts its element's sites in the structure's order.", "Spin–orbit coupling is left out, which can move the gradients at and beside Ta. In our tests it moved some heavy elements' by next to nothing, and Bi's in Bi₂Se₃ by over half.", "The remaining notes are on the crystal's structure and ground state.", "r²SCAN+rVV10 puts Cu's and Ag's filled d levels too high, so such a compound's gap is typically 0.6 to 1.1 eV too narrow, and can close."], "caution": "Some of these results are doubtful; see the notes after them.", "structure": {"cell": {"a": 7.678, "b": 19.075, "c": 5.926}, "sites": [["Rb", "4b", 0.25, 0.1765, 0], ["Ag", "4a", 0, 0, 0.3195], ["Ag", "4b", 0.25, 0.3829, 0.2496], ["Ta", "4b", 0.25, 0.3822, 0.7485], ["S", "4b", 0.25, 0.2841, 0.5316], ["S", "4b", 0.25, 0.4834, 0.5287], ["S", "8c", 0.0016, 0.3778, 0.9695]], "relaxed_in": "r²SCAN+rVV10", "starting_structure": "a guess, made by putting other elements into another crystal's structure, and relaxing or resizing it with learned potentials"}, "values": {"sites": {"Rb": {"Vzz_1e21_V_per_m2": -2.49, "asymmetry": 0.45, "Vzz_axis": "at 16° to its shortest bond (to S)", "isotope": "87Rb", "quadrupole_coupling_size_MHz": 8.03, "highest_NQR_line_MHz": 4.15}, "Ag1": {"Vzz_1e21_V_per_m2": -7.23, "asymmetry": 0.64}, "Ag2": {"Vzz_1e21_V_per_m2": -5.01, "asymmetry": 0.13}, "Ta": {"Vzz_1e21_V_per_m2": -4.13, "asymmetry": 0.29, "isotope": "181Ta", "quadrupole_coupling_size_MHz": 316, "highest_NQR_line_MHz": 67.2}, "S1": {"Vzz_1e21_V_per_m2": 4.94, "asymmetry": 0.03, "isotope": "33S", "quadrupole_coupling_size_MHz": 8.28, "highest_NQR_line_MHz": 4.14}, "S2": {"Vzz_1e21_V_per_m2": 3.89, "asymmetry": 0.16, "isotope": "33S", "quadrupole_coupling_size_MHz": 6.53, "highest_NQR_line_MHz": 3.28}, "S3": {"Vzz_1e21_V_per_m2": 3.18, "asymmetry": 0.88, "isotope": "33S", "quadrupole_coupling_size_MHz": 5.33, "highest_NQR_line_MHz": 2.99}}}, "ground_state": {"method": "r²SCAN+rVV10", "program": "dft", "energy_above_hull_meV_per_atom": 13, "magnetic_order": "none"}, "notes_on_the_results": {"notes": ["Where the asymmetry is near 1, Vzz's sign and axis say little."]}, "run_times": {"this_property": ["r²SCAN+rVV10 single point with electric field gradients (16 atoms, 120 k-points): 24 s on 16 vCPUs (Intel Xeon)."]}}